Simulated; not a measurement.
{"formula": "MgCdTeSe", "space_group": "I2_12_12_1", "property": "Seebeck coefficient against doping and temperature", "of": {"carriers": "electrons"}, "method": {"name": "Boltzmann equation at a constant relaxation time, on HSE06's bands with spin–orbit coupling, as our own script fitted them to its levels and r²SCAN's", "program": "The DFT code and BoltzTraP2 26.3.1", "known_error": "In our only tests with gaps over 1 eV in r²SCAN, on three oxides and TiCoSb, whose gaps reach 2.2 eV, it fell short of all 14 measured coefficients, typically by a third."}, "notes": ["BoltzTraP2 interpolated the bands from 173 k-points that symmetry leaves distinct, and misses further points near the edges by about 1 meV.", "Each mass is that of one parabolic band with as many electrons and the same conductivity or Seebeck coefficient.", "The values without an axis are for grains of all orientations side by side.", "While one sign of carrier conducts, the coefficient depends on how the relaxation time changes with energy, and not on its length. The second set of values has scattering in proportion to the density of states, which in doped crystals missed measurements by more, nearly always falling short, and sometimes had the wrong sign.", "The highest power factor is sought among the dopings of 10¹⁷ to 10²¹ per cm³ that give the coefficient the carriers' own sign, and leave the Fermi level within 0.5 eV of the gap.", "Doping only moves the Fermi level in the static crystal's bands, which is crude at 10²¹ per cm³. Phonon drag and polarons are left out, and whether the crystal can be so doped or so heated isn't calculated.", "The remaining notes are on the crystal's structure and ground state.", "The gap in r²SCAN+rVV10 is typically 20 to 30% too narrow, by our tests.", "With spin–orbit coupling a gap in r²SCAN+rVV10 is usually too narrow, so it needn't be nearer the real one than the gap without."], "caution": "Some of these results are doubtful; see the notes after them.", "values": {"net_doping_per_cm3": [1e+18, 1e+19, 1e+20, 1e+21], "seebeck_coefficient_microvolt_per_K": {"300 K": [-270, -105, -28, null], "600 K": [-361, -176, -56, null], "900 K": [-417, -226, -82, null]}, "seebeck_coefficient_with_scattering_by_density_of_states_microvolt_per_K": {"300 K": [-220, -69, -10, null], "600 K": [-306, -127, -22, null], "900 K": [-358, -170, -36, null]}, "seebeck_coefficient_by_axis_microvolt_per_K": {"a": {"300 K": [-270, -105, -28, null], "600 K": [-361, -176, -56, null], "900 K": [-417, -227, -82, null]}, "b": {"300 K": [-270, -105, -28, null], "600 K": [-361, -176, -56, null], "900 K": [-417, -226, -82, null]}, "c": {"300 K": [-270, -105, -28, null], "600 K": [-361, -176, -55, null], "900 K": [-416, -226, -82, null]}}, "conductivity_over_relaxation_time_1e18_per_ohm_m_s": {"300 K": [0.16, 1.5, 11, null], "600 K": [0.15, 1.4, 11, null], "900 K": [0.14, 1.3, 11, null]}, "conductivity_over_relaxation_time_by_axis_1e18_per_ohm_m_s": {"a": {"300 K": [0.15, 1.5, 11, null], "600 K": [0.14, 1.4, 11, null], "900 K": [0.13, 1.3, 11, null]}, "b": {"300 K": [0.15, 1.4, 11, null], "600 K": [0.14, 1.3, 11, null], "900 K": [0.13, 1.3, 10, null]}, "c": {"300 K": [0.16, 1.6, 12, null], "600 K": [0.15, 1.5, 12, null], "900 K": [0.14, 1.4, 11, null]}}, "fermi_level_above_the_conduction_band_bottom_eV": {"300 K": [-0.01, 0.09, 0.38, null], "600 K": [-0.08, 0.06, 0.37, null], "900 K": [-0.18, 0.02, 0.35, null]}, "conductivity_mass_in_electron_masses": {"300 K": [0.18, 0.19, 0.25, null], "600 K": [0.19, 0.2, 0.25, null], "900 K": [0.21, 0.21, 0.26, null]}, "seebeck_mass_in_electron_masses": {"300 K": [0.17, 0.18, 0.2, null], "600 K": [0.18, 0.18, 0.2, null], "900 K": [0.18, 0.19, 0.21, null]}, "highest_power_factor_over_relaxation_time_1e10_W_per_m_K2_s": {"300 K": 1.7, "600 K": 4.6, "900 K": 8.2}, "doping_at_that_power_factor_per_cm3": {"300 K": 6e+18, "600 K": 2e+19, "900 K": 4e+19}, "seebeck_coefficient_at_that_power_factor_microvolt_per_K": {"300 K": -135, "600 K": -135, "900 K": -136}, "gap_of_these_bands_eV": 1.95}, "structure": {"cell": {"a": 6.252, "b": 6.256, "c": 12.446}, "sites": [["Mg", "4c", 0, 0.25, 0.1389], ["Cd", "4c", 0, 0.25, 0.631], ["Te", "4b", 0.25, 0.0126, 0], ["Se", "4a", 0.757, 0, 0.25]], "relaxed_in": "r²SCAN+rVV10", "starting_structure": "a calculated one from the Open Quantum Materials Database"}, "ground_state": {"method": "r²SCAN+rVV10", "program": "dft", "energy_above_hull_meV_per_atom": 83, "magnetic_order": "none"}, "notes_on_the_results": {"notes": ["The bands are r²SCAN's, corrected by a fit to HSE06's own levels at 36 k-points. Near the edges the fit misses a point that is left out of it by about 1 meV, on average.", "The bands have a gap of 1.95 eV, against a gap of 1.63 eV in r²SCAN with spin–orbit coupling.", "Within 0.3 eV of their bottom, the conduction bands have minima at Γ (one valley).", "A null Seebeck coefficient at one doping is where the Fermi level would lie over 0.5 eV beyond the gap, which wasn't calculated."]}, "run_times": {"this_property": ["r²SCAN single point, 2 runs (8 atoms): 11 s (36 k-points) and 20 s (147 k-points) on 4 vCPUs (AMD EPYC).", "r²SCAN single point with band energies, 2 runs (8 atoms, 36 k-points): 17 s (bands at 4 k-points) and 35 s (bands at 76 k-points) on 4 vCPUs (AMD EPYC).", "r²SCAN+SOC single point with band energies, 3 runs (8 atoms, 36 k-points): from 25 s (bands at 32 k-points) to 85 s (bands at 104 k-points) on 16 vCPUs (Intel Xeon), summing to 2.3 min.", "r²SCAN+SOC single point with band energies, 2 runs (8 atoms, 36 k-points): 46 s (bands at 6 k-points) and 53 s (bands at 5 k-points) on 4 vCPUs (Intel Xeon).", "Gaussian-process model of a hybrid's correction to the bands, 3 runs: 1 to 2 s each on 4 vCPUs (AMD EPYC), summing to 5 s.", "HSE06+SOC single point with band energies, 2 runs (8 atoms, 16 k-points, light settings): 3.6 min (bands at 12 k-points) and 4.2 min (bands at 18 k-points) on 16 vCPUs (Intel Xeon).", "BoltzTraP2, band interpolation and Boltzmann transport (8 atoms, 10 bands, 173 irreducible k-points): 12 s on 4 vCPUs (AMD EPYC).", "BoltzTraP2, band interpolation and search for valleys (8 atoms, 10 bands, 173 irreducible k-points): 11 s on 4 vCPUs (AMD EPYC).", "Together these used 3.0 vCPU-hours."]}}